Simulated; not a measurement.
{"formula": "ThGeO4", "space_group": "I4_1/amd", "property": "Bader charges", "method": {"name": "r²SCAN, with Bader's analysis of the density", "program": "our DFT code", "known_error": "In our tests on over 100 crystals, our DFT code's and VASP's mean charges of an element differed by 0.01 e in the median, and by about 0.3 e at most, in perchlorates, where our DFT code's match a calculation with all the electrons."}, "notes": ["A Bader charge is not an oxidation state: in a salt it's usually smaller, and in an alloy it also counts how the atoms share the space.", "Our own script averages the atoms' charges, and gives any maximum of the density on a bond between two like atoms of a non-metal or metalloid to those atoms.", "The values leave out spin–orbit coupling.", "The remaining notes are on the crystal's structure and ground state.", "The gap in r²SCAN is typically 20 to 30% too narrow, by our tests."], "values": {"mean_charges_e": {"Th": 2.89, "Ge": 2.46, "O": -1.34}, "mean_basin_volumes_Å3": {"Th": 16.9, "Ge": 8.1, "O": 15.3}}, "structure": {"origin_choice": 2, "cell": {"a": 7.258, "c": 6.556}, "sites": [["Th", "4a", 0, 0.75, 0.125], ["Ge", "4b", 0, 0.25, 0.375], ["O", "16h", 0, 0.0682, 0.1981]], "relaxed_in": "r²SCAN", "starting_structure": "a measured one from the Crystallography Open Database"}, "ground_state": {"method": "r²SCAN", "program": "our DFT code", "energy_above_hull_meV_per_atom": 0, "magnetic_order": "none"}, "run_times": {"this_property": ["Our DFT code, r²SCAN single point with Bader charges (12 atoms, 6×6×6 k-mesh): 12 s on 4 vCPUs (AMD EPYC)."]}}